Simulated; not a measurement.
{"formula": "AlAsO4", "space_group": "Cmcm", "property": "electric field gradients and quadrupole couplings", "method": {"name": "r²SCAN", "program": "dft", "known_error": "In our tests on 74 crystals, 83 quadrupole couplings of various elements lay typically 10% from the measured ones, and within 25% four times in five, though small ones can be far off."}, "notes": ["The gradients are for atoms at rest. Vzz is the tensor's principal value of largest size. A coupling is the size of eQVzz/h, for the isotope's tabulated quadrupole moment Q (Stone, IAEA, INDC(NDS)-0833, 2021). A site's number counts its element's sites in the structure's order.", "The remaining notes are on the crystal's structure and ground state.", "The gap in r²SCAN is typically 20 to 30% too narrow, by our tests."], "caution": "Some of these results are doubtful; see the notes after them.", "structure": {"cell": {"a": 5.304, "b": 7.875, "c": 6.011}, "sites": [["Al", "4a", 0, 0, 0], ["As", "4c", 0, 0.3466, 0.25], ["O", "8f", 0, 0.2307, 0.0207], ["O", "8g", 0.2407, 0.9792, 0.25]], "relaxed_in": "r²SCAN", "starting_structure": "a calculated one from the Alexandria database"}, "values": {"sites": {"Al": {"Vzz_1e21_V_per_m2": -3.3, "asymmetry": 0.18, "isotope": "27Al", "quadrupole_coupling_size_MHz": 11.7, "highest_NQR_line_MHz": 3.49}, "As": {"Vzz_1e21_V_per_m2": 4.86, "asymmetry": 0.93, "Vzz_axis": "along a", "isotope": "75As", "quadrupole_coupling_size_MHz": 36.6, "highest_NQR_line_MHz": 20.8}, "O1": {"Vzz_1e21_V_per_m2": 14.4, "asymmetry": 0.39, "isotope": "17O", "quadrupole_coupling_size_MHz": 8.91, "highest_NQR_line_MHz": 2.6}, "O2": {"Vzz_1e21_V_per_m2": 13.2, "asymmetry": 0.68, "isotope": "17O", "quadrupole_coupling_size_MHz": 8.18, "highest_NQR_line_MHz": 2.28}}}, "ground_state": {"method": "r²SCAN", "program": "dft", "energy_above_hull_meV_per_atom": 34, "magnetic_order": "none"}, "notes_on_the_results": {"notes": ["By Löwdin's projections, As's p orbital along the axis of Vzz holds 0.66 electrons, and the two across it 0.64 each on average. These counts move charge from anions to cations, so they compare only between sites with like neighbours, and to about 0.03 electron. In our tests an imbalance of under 0.2 electron followed the gradient poorly.", "Where the asymmetry is near 1, Vzz's sign and axis say little.", "The remaining notes are on the crystal's structure and ground state.", "The crystal lies 34 meV per atom above another structure of this formula, a measured one (COD 9008401) in space group P3_221."]}, "run_times": {"this_property": ["r²SCAN single point with electric field gradients (12 atoms, 320 k-points): 8 s on 4 vCPUs (AMD EPYC).", "r²SCAN single point (12 atoms, 320 k-points): 32 s on 4 vCPUs (Intel Xeon).", "Together these used 2.7 vCPU-minutes."]}}